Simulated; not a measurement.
{"formula": "CmSi2", "space_group": "I4_1/amd", "property": "magnetic ground state among collinear orders", "method": {"name": "r²SCAN", "program": "dft", "known_error": "On compounds of Ce, Yb and the actinides in our tests, it told rightly whether a magnet has a net moment or is an antiferromagnet in 29 of 41, and gave moments to 30 of 43 that have no magnetic order."}, "notes": ["The moments are spins alone, and a site's is that within a sphere whose radius is about 0.4 of its atom's shortest bond.", "The values with spin–orbit coupling rest on a further run, with no atom moved and the spins started along c. All the others leave it out.", "A real form can lie above another if it is made at high pressure or temperature. DFT can also misrank two forms, as r²SCAN puts rutile above anatase, and hcp Co above bcc.", "Nearly all the compounds of Cm from which the hull is built are copies of like elements' compounds, so a missing competing phase is likelier than usual.", "r²SCAN can choose the wrong magnetic order in a metal."], "caution": "Some of these results are doubtful; see the notes after them.", "values": {"magnetic_order": "antiferromagnetic", "kind_of_order_is_decided_in_this_method": true, "net_moment_μB_per_formula_unit": 0.0, "site_moments_μB": {"Cm": [6.79, -6.79]}, "with_spin_orbit": {"sizes_of_spin_moments_μB": {"Cm": 6.61}}, "without_it_on_the_same_k_points": {"sizes_of_spin_moments_μB": {"Cm": 6.79}}, "list_of_orders": [{"order": "the ground state's order (spins opposed in 1/4 of the Cm–Cm pairs at 4.03 Å and half at 4.11 Å)", "energy_meV_per_magnetic_atom": -45}, {"order": "spins opposed in all of the Cm–Cm pairs at 4.03 Å and none at 4.11 Å", "energy_meV_per_magnetic_atom": -14.0}, {"order": "spins opposed in half of the Cm–Cm pairs at 4.03 Å and none at 4.11 Å", "energy_meV_per_magnetic_atom": -13.1}, {"order": "spins opposed in 3/4 of the Cm–Cm pairs at 4.03 Å and half at 4.11 Å", "energy_meV_per_magnetic_atom": -12.2}, {"order": "parallel spins", "energy_meV_per_magnetic_atom": 0}]}, "structure": {"origin_choice": 2, "cell": {"a": 4.06, "c": 14.115}, "sites": [["Cm", "4a", 0, 0.75, 0.125], ["Si", "8e", 0, 0.25, 0.2917]], "relaxed_in": "r²SCAN", "starting_structure": "a measured one from the Crystallography Open Database"}, "ground_state": {"method": "r²SCAN", "program": "dft", "energy_above_hull_meV_per_atom": 16}, "notes_on_the_results": {"notes": ["By their coarse meshes of k-points, the list's energies can be several meV off.", "Its volume ends 8% larger than in the measured structure from which it began, which is beyond the usual error.", "Another structure of this formula, one built by analogy with a form of GdSi₂, in space group P6/mmm, lies 16 meV per atom below the crystal.", "Spins are opposed in 3/8 of the Cm–Cm pairs at 4.07 Å and in 5/6 at 5.75 Å. The spins form (101) layers 1.0 to 2.9 Å apart, two up and two down.", "This is the lowest state found from six collinear starts. The list's distances and energies, per Cm, are from rougher runs with fewer k-points, on the structure relaxed from parallel spins. With the two compared states relaxed and with the full k-points, this state lies 55 meV per Cm below parallel spins. The list leaves out further states, from +6.9 up.", "In its magnetic order, a distortion strains the crystal by up to 1.4% and shifts atoms by up to 0.03 Å, which is averaged out in the structure that is given."]}}